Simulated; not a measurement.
{"formula": "LaRh2Zn3", "space_group": "P6/mmm", "property": "plasma frequency and Fermi velocity", "method": {"name": "r²SCAN", "program": "The DFT code and BoltzTraP2 26.3.1", "known_error": "In our tests on 28 metals, its plasma frequencies missed the measured ones by 13% in the median and were mostly too high, most of all in the magnets Fe and FeSn, at 1.7 and 2.6 times the measured."}, "notes": ["BoltzTraP2 interpolated the bands from 396 irreducible k-points. The sums over the Fermi surface are at 300 K, without spin–orbit coupling. The plasma frequency is Drude's, unscreened. All electrons are taken to have one mean free path λ, which isn't calculated. Correlations that make electrons heavier are left out."], "values": {"plasma_frequency_eV": 4.53, "rms_fermi_velocity_1e5_m_per_s": 5.26, "resistivity_times_mean_free_path_1e-16_ohm_m2": 13.3, "lowest_plasma_frequency_eV": 3.97, "highest_plasma_frequency_eV": 5.48, "resistivity_times_mean_free_path_along_best_axis_1e-16_ohm_m2": 9.16, "resistivity_times_mean_free_path_along_worst_axis_1e-16_ohm_m2": 17.1}, "structure": {"cell": {"a": 5.417, "c": 4.118}, "sites": [["La", "1a", 0, 0, 0], ["Rh", "2c", "1/3", "2/3", 0], ["Zn", "3g", 0.5, 0, 0.5]], "relaxed_in": "r²SCAN", "starting_structure": "a calculated one from the Open Quantum Materials Database"}, "ground_state": {"method": "r²SCAN", "program": "dft", "energy_above_hull_meV_per_atom": 78, "magnetic_order": "none"}, "notes_on_the_results": {"notes": ["The plasma frequency is 3.97 eV in the ab plane and 5.48 along c, with a root mean square of 4.53. On their own k-mesh, these sums have 0.50 states per eV and atom at the Fermi level.", "The resistivity times λ is 17.1 × 10⁻¹⁶ Ω m² in the ab plane and 9.16 along c, with a harmonic mean of 13.3.", "The remaining notes are on the crystal's structure and ground state.", "The crystal lies 78 meV per atom above another structure of this formula, one from our own calculations in space group P6/mmm too but with its atoms arranged differently."]}, "run_times": {"this_property": ["r²SCAN single point with band energies, 4 runs (6 atoms, 640 k-points): from 11 s (bands at 72 k-points) to 24 s (bands at 320 k-points) on 4 vCPUs (AMD EPYC), summing to 69 s.", "r²SCAN single point with band energies (6 atoms, 640 k-points, bands at 396 k-points): 7 s on 16 vCPUs (AMD EPYC).", "BoltzTraP2, band interpolation and Boltzmann transport, 3 runs (6 atoms, 3 bands): from 5 s (171 irreducible k-points) to 6 s (396 irreducible k-points) on 4 vCPUs (Intel Xeon), summing to 17 s.", "Together these used 7.6 vCPU-minutes."]}}